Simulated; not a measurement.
{"material": "CoSb2", "space_group": "Pnnm (58)", "method": "Plane-wave PAW DFT in our DFT code, on a perfect, fully ordered crystal, which may really be disordered, or stable only at another pressure or temperature. The main method, r²SCAN, relaxed it at 0 K within its space group, and searched its primitive cell for a lower electronic or magnetic state. Its Fermi surface is in r²SCAN, PBEsol, LAK (the meta-GGA of Lebeda, Aschebrock and Kümmel), HSE06 and r²SCAN with spin–orbit coupling, all from that structure and any moments, with no further search. Spin–orbit coupling is left out unless it's named. The interpolated bands were cut into sheets at a row of energies, for a thermal mean at 295 K, and Chambers's formula was summed over the electrons' semiclassical orbits on them, without magnetic breakdown. Except in any section on phonons, the scattering isn't calculated. Every state is assumed to have either the same mean free path λ or the same relaxation time, whose size then cancels from the weak-field Hall coefficient.", "definitions": "The Hall tensor R is that of E = (R B) × J, and is negative for electrons. Its mean is a third of its trace. The Hall density is 1/|eR|, from that mean, and counts the carriers only for a single round pocket. ρλ is the resistivity times an equal path, and its mean is that of the mean conductivity. The Hall mobility is the size of the mean R over the mean resistivity, so in an anisotropic metal it mixes directions. It's left out where the anisotropy is extreme, or puts it above the mobility for every choice of axes. The ballistic conductance is per area of the named plane. x lies along a, y in the plane of a and b, and z at right angles to both.", "tests": "Our tests, as shares of a Hall tensor's largest component (or of 0.5e-10 m³/C, if that is more), for assumed scattering: in the main method, finer meshes and sheets moved about 4,000 metals' tensors at 0 K by a median 0.3%, about one in 100 by over 10%, and the worst by 56%. Our own sum over the triangles stands in for the orbits where the usual sheets failed, where ρλ differs over tenfold between directions, or where the tensors at 0 and 295 K lie very far apart. In PBEsol, VASP with BoltzTraP2 repeated 131 cells of up to 8 atoms within a median 2.5% for equal paths and 5% for equal times, though a tenth were over about 20% off, and the worst 73%. The finer settings moved the mean transverse magnetoresistance at 100 T nm by a median 0.3% of itself and up to 20%, where it's over 0.001%. HSE06's k-mesh is twice as coarse as the others', and neither it nor the phonons' meshes were tested.", "lab_check": "Our Hall coefficients missed their lab check, which was fixed beforehand for equal paths. In 15 nonmagnetic compounds at room temperature, two of them silicides and none an aluminide, the main method's differed from the measured ones by a median 59%, with one sign wrong, and 5 of 14 elements' signs were wrong too. For equal times the compounds' differed by 57%, with no sign wrong. With the phonons' own scattering they differed by 39%, with no sign wrong, in the 14 that gave a value. Most of the measurements are of films or were read off figures, and three doubtful ones were left out. Other studies of three of our worst misses, which we looked for only afterwards, differ from those used by up to tenfold and lie nearer to ours, so these figures may overstate our errors up to twofold.", "doubts": ["Some of these results are doubtful; see the notes after them."], "with_the_phonons'_scattering": "Its phonons weren't calculated, so its stability is unchecked too.", "Hall_coefficient_at_295_K_for_assumed_scattering_1e-10_m3_C": {"r²SCAN": {"equal_mean_free_paths": {"field along a": 0.979, "field along b": 1.04, "field along c": 21.1, "mean": 7.69}, "equal_relaxation_times": {"field along a": -1.51, "field along b": -1.51, "field along c": 10.1, "mean": 2.37}}, "PBEsol": {"equal_mean_free_paths": {"field along a": 1.03, "field along b": 1.02, "field along c": 19.0, "mean": 7.01}, "equal_relaxation_times": {"field along a": -1.48, "field along b": -1.13, "field along c": 13.5, "mean": 3.63}}, "LAK": {"equal_mean_free_paths": {"field along a": 1.08, "field along b": 1.22, "field along c": 22.6, "mean": 8.3}, "equal_relaxation_times": {"field along a": -1.22, "field along b": -1.35, "field along c": 10.2, "mean": 2.55}}, "HSE06": {"equal_mean_free_paths": {"field along a": 1.71, "field along b": 1.88, "field along c": 23.7, "mean": 9.11}, "equal_relaxation_times": {"field along a": -0.55, "field along b": -0.478, "field along c": 15.9, "mean": 4.96}}, "r²SCAN with spin–orbit coupling": {"equal_mean_free_paths": {"field along a": 0.834, "field along b": 0.916, "field along c": 21.6, "mean": 7.8}, "equal_relaxation_times": {"field along a": -1.76, "field along b": -1.81, "field along c": 7.07, "mean": 1.17}}}, "its_mean_for_equal_paths": {"sign": "All 5 methods with a value have it positive, though they share that assumption.", "range_across_methods_1e-10_m3_C": 2.1, "as_percent_of_their_mean_size": 26.0}, "from_that_mean": {"r²SCAN": {"sign": "as of holes", "Hall_density_1e22_per_cm3": 0.811, "Hall_density_per_atom": 0.163, "Hall_mobility_for_each_nm_of_path_cm2_V_s": 2.91}, "PBEsol": {"sign": "as of holes", "Hall_density_1e22_per_cm3": 0.89, "Hall_density_per_atom": 0.179, "Hall_mobility_for_each_nm_of_path_cm2_V_s": 2.76}, "LAK": {"sign": "as of holes", "Hall_density_1e22_per_cm3": 0.752, "Hall_density_per_atom": 0.151, "Hall_mobility_for_each_nm_of_path_cm2_V_s": 3.1}, "HSE06": {"sign": "as of holes", "Hall_density_1e22_per_cm3": 0.685, "Hall_density_per_atom": 0.138, "Hall_mobility_for_each_nm_of_path_cm2_V_s": 3.68}, "r²SCAN with spin–orbit coupling": {"sign": "as of holes", "Hall_density_1e22_per_cm3": 0.8, "Hall_density_per_atom": 0.161, "Hall_mobility_for_each_nm_of_path_cm2_V_s": 2.88}}, "by_band_in_r²SCAN_for_equal_paths": {"about": "The bands near the Fermi level, upwards in energy, but for those with next to no part. Two that a screw axis sticks together on a face of the zone count as one.", "bands": [{"percent_of_the_conductivity": 6.4, "part_of_the_mean_Hall_coefficient_1e-10_m3_C": 7.56}, {"percent_of_the_conductivity": 93.6, "part_of_the_mean_Hall_coefficient_1e-10_m3_C": 0.137}]}, "magnetoresistance": {"about": "The rise of the resistivity in a field, in % and to no finer than 0.001, for equal paths. It depends only on the field times the path. A mean is over fields and currents along x, y and z. These values have no lab check.", "transverse_mean": {"r²SCAN": {"100 T nm": 0.67, "1000 T nm": 24.0}, "PBEsol": {"100 T nm": 0.67, "1000 T nm": 26.0}, "LAK": {"100 T nm": 0.64, "1000 T nm": 24.0}, "HSE06": {"100 T nm": 0.48, "1000 T nm": 25.0}, "r²SCAN with spin–orbit coupling": {"100 T nm": 1.3, "1000 T nm": 39.0}}, "longitudinal_mean": {"r²SCAN": {"100 T nm": 0.2, "1000 T nm": 11.0}, "PBEsol": {"100 T nm": 0.23, "1000 T nm": 11.0}, "LAK": {"100 T nm": 0.18, "1000 T nm": 10.0}, "HSE06": {"100 T nm": 0.16, "1000 T nm": 8.1}, "r²SCAN with spin–orbit coupling": {"100 T nm": 0.19, "1000 T nm": 8.8}}, "in_r²SCAN_at_100_T_nm": {"field along x": {"current along x": 0.24, "current along y": 0.57, "current along z": 0.042}, "field along y": {"current along x": 1.3, "current along y": 0.34, "current along z": 0.12}, "field along z": {"current along x": 1.2, "current along y": 0.8, "current along z": 0.028}}}, "Fermi_surface": {"r²SCAN": {"rho_lambda_1e-16_ohm_m2": {"along a": 49.4, "along b": 54.4, "along c": 13.4, "mean": 26.4}, "mean_speed_1e5_m_s": 5.16, "ballistic_conductance_1e15_S_m2": {"(001)": 0.442, "(100)": 0.19, "(010)": 0.194, "(110)": 0.194, "(101)": 0.393, "(011)": 0.396, "(111)": 0.36}}, "PBEsol": {"rho_lambda_1e-16_ohm_m2": {"along a": 44.4, "along b": 46.5, "along c": 13.5, "mean": 25.4}, "mean_speed_1e5_m_s": 4.72, "ballistic_conductance_1e15_S_m2": {"(001)": 0.444, "(100)": 0.209, "(010)": 0.215, "(110)": 0.211, "(101)": 0.399, "(011)": 0.4, "(111)": 0.366}}, "LAK": {"rho_lambda_1e-16_ohm_m2": {"along a": 50.9, "along b": 59.9, "along c": 13.2, "mean": 26.8}, "mean_speed_1e5_m_s": 5.47, "ballistic_conductance_1e15_S_m2": {"(001)": 0.442, "(100)": 0.183, "(010)": 0.184, "(110)": 0.187, "(101)": 0.393, "(011)": 0.396, "(111)": 0.36}}, "HSE06": {"rho_lambda_1e-16_ohm_m2": {"along a": 39.7, "along b": 56.9, "along c": 12.8, "mean": 24.8}, "mean_speed_1e5_m_s": 8.05, "ballistic_conductance_1e15_S_m2": {"(001)": 0.455, "(100)": 0.218, "(010)": 0.19, "(110)": 0.208, "(101)": 0.416, "(011)": 0.415, "(111)": 0.384}}, "r²SCAN with spin–orbit coupling": {"rho_lambda_1e-16_ohm_m2": {"along a": 53.8, "along b": 58.8, "along c": 13.3, "mean": 27.1}, "mean_speed_1e5_m_s": 5.05, "ballistic_conductance_1e15_S_m2": {"(001)": 0.44, "(100)": 0.178, "(010)": 0.185, "(110)": 0.184, "(101)": 0.389, "(011)": 0.393, "(111)": 0.356}}}, "at_0_K": {"Hall_coefficient_1e-10_m3_C": {"r²SCAN": {"equal_mean_free_paths": {"field along a": 1.01, "field along b": 1.08, "field along c": 21.8, "mean": 7.95}, "equal_relaxation_times": {"field along a": -1.56, "field along b": -1.56, "field along c": 10.5, "mean": 2.45}}}, "largest_change_of_a_component_with_finer_meshes_and_sheets_in_r²SCAN": {"equal_mean_free_paths": {"1e-10_m3_C": 0.06, "percent_of_the_largest_component": 0.3}, "equal_relaxation_times": {"1e-10_m3_C": 0.059, "percent_of_the_largest_component": 0.6}}}, "copper_calculated_likewise": {"Hall_coefficient_at_295_K_1e-10_m3_C": {"with_the_phonons'_scattering": {"r²SCAN": -0.399, "PBEsol": -0.389, "RPBE": -0.477}, "equal_mean_free_paths": {"r²SCAN": -0.357, "PBEsol": -0.358, "LAK": -0.35, "HSE06": -0.375}, "equal_relaxation_times": {"r²SCAN": -0.452, "PBEsol": -0.453, "LAK": -0.444, "HSE06": -0.472}}, "transverse_magnetoresistance_at_100_T_nm_percent": {"r²SCAN": 0.027, "PBEsol": 0.027, "LAK": 0.027, "HSE06": 0.028}}, "structure_in_r²SCAN": {"conventional_cell": {"lengths_A": [5.573, 6.3841, 3.3913], "angles_deg": [90.0, 90.0, 90.0]}, "primitive_vectors_A": [[5.573, 0.0, 0.0], [0.0, 6.3841, 0.0], [0.0, 0.0, 3.3913]], "fractional_sites": [["Co", 0.0, 0.0, 0.0], ["Co", 0.5, 0.5, 0.5], ["Sb", 0.2007, 0.3581, 0.0], ["Sb", 0.7993, 0.6419, 0.0], ["Sb", 0.2993, 0.8581, 0.5], ["Sb", 0.7007, 0.1419, 0.5]]}, "notes_on_the_results": {"doubts": ["In HSE06 the program warned of a possible lower state, with a gap or unpaired spins, though true metals can get that warning too. None was searched for.", "For a field along at least one axis, the Hall coefficient's sign depends on the scattering.", "In r²SCAN its ρλ differs 4.1-fold between directions, so a polycrystal's Hall coefficient can lie far from this mean."]}, "run_times": ["r²SCAN relaxation of the crystal, with a search for lower electronic states, in our DFT code (6 atoms): 303 s on 32 vCPUs (AMD EPYC).", "r²SCAN Fermi sheets at 295 K, with their orbits in a magnetic field, in our DFT code (6 atoms): 58 s on 16 vCPUs (AMD EPYC).", "r²SCAN Fermi sheets at 0 K, with their orbits in a magnetic field, in our DFT code, 2 runs (6 atoms): 47 to 52 s each on 16 vCPUs (Intel Xeon).", "PBEsol Fermi sheets at 295 K, with their orbits in a magnetic field, in our DFT code (6 atoms): 93 s on 16 vCPUs (Intel Xeon).", "LAK Fermi sheets at 295 K, with their orbits in a magnetic field, in our DFT code (6 atoms): 64 s on 16 vCPUs (Intel Xeon).", "HSE06 Fermi sheets at 295 K, with their orbits in a magnetic field, in our DFT code (6 atoms): 219 s on 16 vCPUs (Intel Xeon).", "r²SCAN with spin–orbit coupling Fermi sheets at 295 K, with their orbits in a magnetic field, in our DFT code (6 atoms): 113 s on 16 vCPUs (Intel Xeon)."]}